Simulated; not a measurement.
{"formula": "CuZn3InS5", "space_group": "P1", "property": "Seebeck coefficient against doping and temperature", "of": {"carriers": "electrons"}, "method": {"name": "Boltzmann equation at a constant relaxation time, on HSE06's bands with spin–orbit coupling, as our own script fitted them to its levels and r²SCAN's", "program": "The DFT code and BoltzTraP2 26.3.1", "known_error": "In our only tests with gaps over 1 eV in r²SCAN, on three oxides and TiCoSb, whose gaps reach 2.2 eV, it fell short of all 14 measured coefficients, typically by a third. Our checks add no k-points between the lines that a note describes, so a value can occasionally be off by several times what they show, above all where many bands cross near an edge, as in a supercell."}, "notes": ["Each mass is that of one parabolic band with as many electrons and the same conductivity or Seebeck coefficient.", "The values without an axis are for grains of all orientations side by side. In so low a symmetry the axes are the conductivity's principal ones, which are found anew at each doping and temperature.", "While one sign of carrier conducts, the coefficient depends on how the relaxation time changes with energy, and not on its length. The second set of values has scattering in proportion to the density of states, which in doped crystals missed measurements by more, nearly always falling short, and sometimes had the wrong sign.", "The highest power factor is sought among the dopings of 10¹⁷ to 10²¹ per cm³ that give the coefficient the carriers' own sign, and leave the Fermi level within 0.5 eV of the gap.", "Doping only moves the Fermi level in the static crystal's bands, which is crude at 10²¹ per cm³. Phonon drag and polarons are left out, and whether the crystal can be so doped or so heated isn't calculated.", "The remaining notes are on the crystal's structure and ground state.", "r²SCAN puts Cu's and Ag's filled d levels too high, so such a compound's gap is typically 0.6 to 1.1 eV too narrow, and can close."], "caution": "Some of these results are doubtful; see the notes after them.", "values": {"net_doping_per_cm3": [1e+18, 1e+19, 1e+20, 1e+21], "seebeck_coefficient_microvolt_per_K": {"300 K": [-291, -120, -32, null], "600 K": [-382, -195, -63, null], "900 K": [-438, -246, -92, null]}, "seebeck_coefficient_with_scattering_by_density_of_states_microvolt_per_K": {"300 K": [-244, -81, -10, null], "600 K": [-329, -144, -23, null], "900 K": [-379, -188, -39, null]}, "seebeck_coefficient_by_axis_microvolt_per_K": {"best conducting": {"300 K": [-292, -120, -33, null], "600 K": [-384, -196, -65, null], "900 K": [-440, -248, -95, null]}, "second": {"300 K": [-291, -119, -31, null], "600 K": [-382, -194, -62, null], "900 K": [-437, -245, -90, null]}, "third": {"300 K": [-291, -119, -31, null], "600 K": [-382, -194, -62, null], "900 K": [-437, -244, -90, null]}}, "conductivity_over_relaxation_time_1e18_per_ohm_m_s": {"300 K": [0.13, 1.3, 9.7, null], "600 K": [0.12, 1.2, 9.4, null], "900 K": [0.11, 1.1, 8.9, null]}, "conductivity_over_relaxation_time_by_axis_1e18_per_ohm_m_s": {"best conducting": {"300 K": [0.15, 1.4, 11, null], "600 K": [0.14, 1.3, 11, null], "900 K": [0.13, 1.2, 10, null]}, "second": {"300 K": [0.12, 1.2, 9.0, null], "600 K": [0.11, 1.1, 8.7, null], "900 K": [0.11, 1.0, 8.3, null]}, "third": {"300 K": [0.12, 1.2, 8.9, null], "600 K": [0.11, 1.1, 8.6, null], "900 K": [0.1, 1.0, 8.2, null]}}, "fermi_level_above_the_conduction_band_bottom_eV": {"300 K": [-0.02, 0.07, 0.32, null], "600 K": [-0.1, 0.04, 0.31, null], "900 K": [-0.2, -0.01, 0.29, null]}, "conductivity_mass_in_electron_masses": {"300 K": [0.21, 0.22, 0.29, null], "600 K": [0.23, 0.24, 0.3, null], "900 K": [0.25, 0.26, 0.32, null]}, "seebeck_mass_in_electron_masses": {"300 K": [0.2, 0.21, 0.23, null], "600 K": [0.21, 0.21, 0.23, null], "900 K": [0.22, 0.22, 0.23, null]}, "highest_power_factor_over_relaxation_time_1e10_W_per_m_K2_s": {"300 K": 1.8, "600 K": 4.9, "900 K": 8.4}, "doping_at_that_power_factor_per_cm3": {"300 K": 8e+18, "600 K": 2e+19, "900 K": 4e+19}, "seebeck_coefficient_at_that_power_factor_microvolt_per_K": {"300 K": -137, "600 K": -138, "900 K": -144}, "gap_of_these_bands_eV": 2.18}, "structure": {"cell": {"a": 6.321, "b": 6.658, "c": 10.172, "alpha": 109.11, "beta": 90.02, "gamma": 89.97}, "sites": [["Cu", "1a", 0, 0, 0], ["Cu", "1a", 0.4993, 0.8712, 0.3973], ["Zn", "1a", 0.0033, 0.2028, 0.4015], ["Zn", "1a", 0.4972, 0.265, 0.2067], ["Zn", "1a", 0.496, 0.4629, 0.5892], ["Zn", "1a", 0.4987, 0.6697, 0.0017], ["Zn", "1a", 0.9903, 0.4022, 0.7944], ["Zn", "1a", 0.9972, 0.7995, 0.598], ["In", "1a", 0.499, 0.0616, 0.7994], ["In", "1a", 0.9978, 0.5984, 0.1997], ["S", "1a", 0.3627, 0.9988, 0.0099], ["S", "1a", 0.3657, 0.4143, 0.7971], ["S", "1a", 0.3674, 0.7907, 0.5868], ["S", "1a", 0.3694, 0.1957, 0.3999], ["S", "1a", 0.3907, 0.6001, 0.2006], ["S", "1a", 0.8624, 0.88, 0.4077], ["S", "1a", 0.8675, 0.2478, 0.1984], ["S", "1a", 0.8677, 0.6714, 0.9895], ["S", "1a", 0.8672, 0.4698, 0.5974], ["S", "1a", 0.8913, 0.0678, 0.8014]], "relaxed_in": "r²SCAN", "starting_structure": "a calculated one from the Materials Project"}, "ground_state": {"method": "r²SCAN", "program": "dft", "energy_above_hull_meV_per_atom": 11, "magnetic_order": "none"}, "notes_on_the_results": {"notes": ["The bands are r²SCAN's, corrected by a fit to HSE06's own levels at 37 k-points. Near the edges the fit misses a point that is left out of it by about 2 meV, on average.", "The bands have a gap of 2.18 eV, against a gap of 1.30 eV in r²SCAN with spin–orbit coupling.", "Within 0.3 eV of their bottom, the conduction bands have minima at Γ (one valley).", "The sums count the calculated bands' states within 1.2 eV of the band edges, with BoltzTraP2's limit on the Fermi function's argument (fd._FD_XMAX) set to 60. For the second set, our script finds the mean squared velocity at each energy in bins of 0.005 meV, on up to eight randomly shifted k-meshes.", "BoltzTraP2 interpolated the bands from 568 k-points that symmetry leaves distinct, and misses further points near the edges by about 1 meV. The crystal's lattice planes lie up to 9.6 Å apart, so each k-point near a band edge was put on a line of 12 across the zone, at right angles to those planes. As a check, the sums were repeated with lines of half as many, and with a Fourier series that is smoother from one line to the next, each time with other random shifts. That changes the given tables of Seebeck coefficients and conductivities by 1% or less, with a coefficient's size taken as at least 86 μV/K and at most 500.", "A null Seebeck coefficient at one doping is where the Fermi level would lie over 0.5 eV beyond the gap, which wasn't calculated."]}, "run_times": {"this_property": ["r²SCAN+SOC single point with band energies, 12 runs (20 atoms, 24 k-points): from 27 s (bands at 9 k-points) to 5.7 min (bands at 80 k-points) on 16 vCPUs, summing to 28 min.", "Gaussian-process model of a hybrid's correction to the bands, 3 runs: 1 to 2 s each on 4 vCPUs (Intel Xeon), summing to 4 s.", "HSE06+SOC single point with band energies, 4 runs (20 atoms, 12 k-points, light settings): from 1.9 min (bands at 6 k-points) to 3.9 min (bands at 9 k-points) on 32 vCPUs (AMD EPYC), summing to 11 min.", "BoltzTraP2, band interpolation and Boltzmann transport, 3 runs (20 atoms, 20 bands): from 17 s to 27 s (both of those: 568 irreducible k-points) on 4 vCPUs (AMD EPYC), summing to 69 s.", "BoltzTraP2, band interpolation and search for valleys (20 atoms, 20 bands, 175 irreducible k-points): 6 s on 4 vCPUs (AMD EPYC).", "Together these used 13 vCPU-hours."]}}